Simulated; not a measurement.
{"material": "amorphous SiO₂/largely crystalline HfO₂ with an oxide layer of 50% Gd and 50% Yb", "family": "dipole layers between amorphous silica and largely crystalline hafnia", "design": {"dopant": "Gd", "codopant": "Yb", "share": 50}, "added_cations_1e14_per_cm2": {"Gd": 3.63, "Yb": 3.63}, "method": "Learned potentials made this structure. NEP89 quenched the two films, and PET-MAD relaxed them, and then, with every mass set to 25 u, melted the middle of the stack at 5000 K, held it at 3200 K for 4.5 ps, cooled it to 1400 K in 9 ps and then to 100 K, and relaxed it. r²SCAN in VASP at 420 eV (PAW, Γ point, dipole correction) then relaxed it for up to 12 steps, towards 0.12 eV/Å. Atoms tagged 0 stayed where the potentials put them, and those tagged 2 moved as one body. A threshold shift is the vacuum step of a blank, which is the same stack with a layer of HfO₂, less this stack's. The learned potential is poor for open 4f shells, so it melted Y in place of Gd, and only the DFT relaxation tells the two apart. There Gd is trivalent, with its 4f electrons held in the core, so their levels are left out of the gap. The learned potential is poor for open 4f shells, so it melted Lu in place of Yb, and only the DFT relaxation tells the two apart. There Yb is trivalent, with its 4f electrons held in the core, so their levels are left out of the gap. Our DFT code has no PAW file of Eu, Gd or Yb with 4f in the core, so VASP calculated these cells. The undoped ones are our DFT code's.", "check_against_measurements": "This method missed its check: for six elements, differences between mean shifts were 0.32 V off, where 0.25 was allowed and predicting no change gives 0.44. That supports a large change's direction, and not its size. The other quantities are unchecked. Measured with Gd alone, in other stacks: about −0.35 V from a cap of unknown dose, though +0.11 V without the gate's silicon overlayer (Caraveo-Frescas et al., Applied Physics Letters, 2012). No measured shift was compared for Yb.", "limits": "There is no silicon channel, gate metal or fixed charge, and the layer was put at the interface by hand. The potentials have no explicit long-range electrostatics. PET-MAD's energies favour large dipoles more than r²SCAN's do, so it probably exaggerates differences between layers. The slab's free faces can set its gap. The melt's height is fixed by an assumed volume for each oxide, which the added thickness mostly repeats.", "note": "This is one small glass. Its step scatters from glass to glass by 0.6 to 1.2 V, depending on the layer, so only the mean of many is a prediction. A state's shares are of its weight inside VASP's PAW spheres, and another division would give other shares.", "zero_of_the_shifts": "The blank only adds HfO₂ to HfO₂, which should shift nothing, yet its vacuum step lies 0.26 ± 0.05 V from that of the stack with no layer, for an unknown cause. So the zero of these shifts is unsure by about that much, and those from the blank were mostly more negative than the measured ones.", "threshold_shift_of_all_cells_V": {"mean": -0.424, "standard_error": 0.083, "cells": 128, "mean_from_the_stack_with_no_layer": -0.159}, "r2SCAN": {"vacuum_step_hafnia_less_silica_eV": -1.116, "slab_gap_eV": 4.325, "highest_filled_state_shares": {"Si": 0.0, "O": 0.94, "Hf": 0.02, "Yb": 0.01, "Gd": 0.03}, "lowest_empty_state_shares": {"Si": 0.0, "O": 0.14, "Hf": 0.86, "Yb": 0.0, "Gd": 0.0}, "threshold_shift_V": -0.151, "largest_force_left_eV_per_angstrom": 0.097, "dopants": {"Gd": {"effective_coordination_number": 5.63, "oxygen_bond_angstrom": 2.293, "share_of_its_oxygens_on_Si": 0.36, "share_of_its_oxygens_on_Hf": 0.68}, "Yb": {"effective_coordination_number": 5.27, "oxygen_bond_angstrom": 2.193, "share_of_its_oxygens_on_Si": 0.62, "share_of_its_oxygens_on_Hf": 0.44}}, "Si_O_Si_bridges": 40, "oxygens_on_one_Si": 16, "O_O_bonds": 0}, "structure_from_the_learned_potentials": {"cell_angstrom": [10.5, 10.5, 29.0], "elements": "Si O Si O O O O O O Si O O Si O O O Si O O O Si O O O Si O O O O O Si O Si Si Si Si Si Si O O O O O Si Si O O O Si O O Si O Si Si O O Si O Si O O O O Si O O O O O Si O O O O Hf O O O O Hf O O Hf O Hf Hf O O O O O Hf O Hf O Hf O Hf Hf Hf O Hf O Hf O Hf O Hf O O Hf O O Hf O Hf O O O O O O Hf Hf Hf Hf O O O O Hf O O O O O O O O O Hf O O O Yb O Gd Yb O O O Gd Gd Gd O O O Yb Yb O O O O", "tags": "11010110011110111000000011111010111100011100100100101001100110111001000112222112122212121111211211121212221122211211221112111221122222221111221211111111111111111111", "positions_angstrom": [[9.04, 5.945, 14.031], [2.186, 6.697, 18.029], [9.562, 9.841, 6.404], [10.339, 6.425, 10.664], [8.583, 8.67, 5.796], [1.328, 3.43, 12.373], [2.731, 9.866, 10.383], [3.155, 3.699, 7.96], [9.185, 4.072, 5.7], [4.088, 6.583, 10.816], [4.118, 7.825, 9.723], [0.452, 8.9, 11.542], [7.794, 8.501, 9.537], [2.905, 9.26, 7.692], [8.223, 0.325, 12.048], [5.672, 3.264, 9.9], [2.845, 8.726, 9.228], [1.441, 1.63, 7.395], [7.373, 2.01, 5.879], [2.531, 6.176, 7.409], [7.741, 3.559, 6.33], [5.068, 5.57, 7.689], [2.299, 7.861, 5.469], [6.284, 1.317, 8.15], [1.748, 9.95, 11.672], [1.401, 2.945, 9.755], [9.408, 8.632, 9.429], [5.533, 6.111, 11.343], [5.73, 1.056, 11.307], [8.574, 0.166, 7.421], [7.222, 0.651, 10.84], [7.752, 3.458, 7.986], [8.234, 0.613, 13.621], [6.86, 2.586, 9.024], [6.633, 7.077, 12.135], [5.156, 2.597, 11.356], [7.122, 0.737, 6.894], [2.515, 6.272, 5.792], [0.587, 4.054, 7.415], [2.233, 9.506, 13.14], [9.089, 9.907, 14.268], [3.374, 5.415, 9.867], [2.121, 0.061, 5.491], [1.067, 1.28, 5.826], [5.715, 6.339, 16.374], [4.037, 5.784, 5.315], [10.129, 0.573, 5.492], [1.469, 7.891, 9.348], [3.575, 5.255, 8.244], [0.416, 9.106, 6.916], [3.98, 9.972, 15.305], [7.108, 8.424, 6.495], [10.464, 5.522, 13.296], [5.492, 5.781, 6.129], [1.964, 9.177, 6.366], [7.1, 9.907, 9.843], [6.781, 0.884, 14.271], [1.657, 3.068, 8.131], [7.347, 8.009, 8.055], [1.919, 2.416, 11.239], [7.469, 7.607, 10.834], [6.373, 9.893, 6.336], [3.027, 6.747, 12.044], [3.527, 2.458, 11.256], [0.103, 7.919, 10.218], [0.985, 2.749, 5.117], [1.237, 5.369, 5.244], [7.895, 1.934, 10.092], [6.233, 7.219, 5.863], [6.572, 4.59, 5.803], [0.334, 4.105, 5.814], [7.104, 7.152, 16.414], [2.811, 9.446, 17.789], [2.338, 8.13, 22.062], [0.575, 3.197, 23.878], [4.087, 7.017, 22.349], [5.832, 5.61, 21.864], [0.618, 1.56, 20.27], [4.027, 1.343, 20.198], [7.591, 0.39, 23.814], [5.837, 10.232, 19.831], [4.083, 3.201, 23.876], [0.581, 0.388, 23.82], [4.08, 1.766, 22.351], [7.656, 1.589, 20.238], [0.587, 7.014, 22.356], [9.398, 5.931, 19.68], [7.578, 3.2, 23.874], [2.805, 3.908, 18.76], [9.539, 7.064, 17.984], [0.436, 9.62, 19.421], [7.808, 6.366, 13.053], [9.329, 4.35, 23.451], [5.404, 6.128, 18.01], [6.039, 5.418, 19.734], [2.325, 0.353, 21.866], [9.466, 0.382, 19.783], [5.795, 8.876, 18.165], [7.423, 2.618, 18.463], [2.329, 4.349, 23.451], [2.229, 10.436, 19.726], [5.83, 2.881, 22.056], [0.674, 6.588, 16.532], [4.079, 5.641, 23.817], [0.577, 1.763, 22.349], [4.093, 8.449, 23.878], [7.809, 8.316, 17.867], [0.618, 6.853, 20.323], [5.832, 4.351, 23.445], [7.586, 8.45, 23.875], [5.837, 8.133, 22.054], [3.975, 7.87, 18.28], [7.147, 2.372, 16.525], [9.33, 5.61, 21.87], [2.131, 5.569, 19.719], [7.946, 4.51, 19.091], [9.34, 9.602, 23.447], [9.34, 8.131, 22.062], [5.625, 3.567, 19.102], [5.88, 1.071, 18.372], [7.815, 9.533, 19.637], [0.591, 8.446, 23.883], [4.45, 7.367, 16.162], [2.497, 0.331, 16.319], [4.095, 2.385, 18.461], [7.582, 1.766, 22.345], [5.84, 9.599, 23.446], [7.515, 6.817, 20.134], [4.01, 9.225, 19.97], [5.834, 0.357, 21.864], [7.578, 5.642, 23.823], [7.586, 7.016, 22.35], [4.083, 0.39, 23.819], [2.328, 2.878, 22.066], [9.335, 0.356, 21.859], [2.323, 5.605, 21.868], [0.317, 4.587, 19.29], [0.62, 4.666, 16.273], [4.065, 6.495, 20.09], [0.76, 9.806, 15.851], [0.581, 5.638, 23.828], [2.338, 9.599, 23.451], [0.936, 1.959, 15.884], [9.329, 2.884, 22.057], [5.722, 8.018, 13.055], [0.339, 8.683, 14.101], [1.769, 7.333, 15.064], [5.896, 0.325, 16.196], [9.622, 0.647, 16.044], [5.686, 3.327, 12.663], [8.041, 9.928, 16.854], [5.694, 5.011, 15.519], [0.805, 2.975, 17.954], [3.794, 8.114, 14.123], [6.757, 3.391, 14.569], [4.1, 1.752, 16.554], [9.116, 1.922, 14.159], [9.372, 1.693, 18.119], [0.136, 3.468, 14.399], [1.306, 5.468, 11.694], [1.264, 0.991, 11.644], [2.232, 1.309, 18.216], [8.666, 4.518, 14.704], [9.606, 7.085, 15.071]]}, "structure_after_r2SCAN": {"cell_angstrom": [10.5, 10.5, 29.0], "elements": "Si O Si O O O O O O Si O O Si O O O Si O O O Si O O O Si O O O O O Si O Si Si Si Si Si Si O O O O O Si Si O O O Si O O Si O Si Si O O Si O Si O O O O Si O O O O O Si O O O O Hf O O O O Hf O O Hf O Hf Hf O O O O O Hf O Hf O Hf O Hf Hf Hf O Hf O Hf O Hf O Hf O O Hf O O Hf O Hf O O O O O O Hf Hf Hf Hf O O O O Hf O O O O O O O O O Hf O O O Yb O Gd Yb O O O Gd Gd Gd O O O Yb Yb O O O O", "tags": "11010110011110111000000011111010111100011100100100101001100110111001000112222112122212121111211211121212221122211211221112111221122222221111221211111111111111111111", "positions_angstrom": [[9.133, 5.93, 13.953], [2.332, 6.627, 17.867], [9.562, 9.841, 6.404], [10.36, 6.438, 10.616], [8.583, 8.67, 5.796], [1.424, 3.458, 12.346], [2.753, 9.901, 10.34], [3.155, 3.699, 7.96], [9.185, 4.072, 5.7], [4.162, 6.606, 10.778], [4.176, 7.849, 9.694], [0.479, 8.915, 11.483], [7.853, 8.512, 9.502], [2.905, 9.26, 7.692], [8.331, 0.278, 11.906], [5.654, 3.263, 9.865], [2.888, 8.736, 9.219], [1.441, 1.63, 7.395], [7.373, 2.01, 5.879], [2.531, 6.176, 7.409], [7.741, 3.559, 6.33], [5.068, 5.57, 7.689], [2.299, 7.861, 5.469], [6.284, 1.317, 8.15], [1.76, 9.979, 11.618], [1.396, 2.985, 9.752], [9.464, 8.651, 9.351], [5.612, 6.128, 11.277], [5.772, 1.039, 11.262], [8.574, 0.166, 7.421], [7.259, 0.64, 10.776], [7.752, 3.458, 7.986], [8.375, 0.591, 13.47], [6.854, 2.595, 9.009], [6.731, 7.075, 12.077], [5.16, 2.566, 11.307], [7.122, 0.737, 6.894], [2.515, 6.272, 5.792], [0.587, 4.054, 7.415], [2.275, 9.532, 13.066], [9.22, 9.883, 14.12], [3.405, 5.434, 9.862], [2.121, 0.061, 5.491], [1.067, 1.28, 5.826], [5.815, 6.293, 16.2], [4.037, 5.784, 5.315], [10.129, 0.573, 5.492], [1.532, 7.871, 9.348], [3.575, 5.255, 8.244], [0.416, 9.106, 6.916], [4.073, 9.957, 15.116], [7.108, 8.424, 6.495], [10.544, 5.536, 13.182], [5.492, 5.781, 6.129], [1.964, 9.177, 6.366], [7.129, 9.905, 9.775], [6.917, 0.858, 14.103], [1.657, 3.068, 8.131], [7.347, 8.009, 8.055], [1.94, 2.418, 11.21], [7.579, 7.614, 10.799], [6.373, 9.893, 6.336], [3.088, 6.783, 11.99], [3.54, 2.388, 11.196], [0.136, 7.927, 10.169], [0.985, 2.749, 5.117], [1.237, 5.369, 5.244], [7.905, 1.953, 10.061], [6.233, 7.219, 5.863], [6.572, 4.59, 5.803], [0.334, 4.105, 5.814], [7.211, 7.096, 16.186], [2.98, 9.386, 17.593], [2.472, 7.952, 21.848], [0.709, 3.018, 23.664], [4.221, 6.838, 22.135], [5.966, 5.431, 21.649], [0.753, 1.411, 20.068], [4.156, 1.229, 20.005], [7.725, 0.211, 23.6], [5.99, 10.123, 19.618], [4.217, 3.022, 23.662], [0.715, 0.209, 23.606], [4.214, 1.587, 22.137], [7.775, 1.424, 20.045], [0.721, 6.835, 22.142], [9.527, 5.81, 19.494], [7.712, 3.021, 23.659], [2.951, 3.819, 18.585], [9.655, 6.958, 17.819], [0.591, 9.506, 19.196], [7.882, 6.339, 12.995], [9.463, 4.171, 23.237], [5.56, 6.078, 17.84], [6.171, 5.307, 19.534], [2.459, 0.174, 21.652], [9.604, 0.229, 19.579], [5.937, 8.804, 17.968], [7.554, 2.505, 18.311], [2.463, 4.17, 23.237], [2.374, 10.328, 19.517], [5.964, 2.702, 21.842], [0.801, 6.533, 16.417], [4.213, 5.462, 23.603], [0.711, 1.584, 22.135], [4.227, 8.27, 23.663], [7.938, 8.201, 17.668], [0.744, 6.732, 20.126], [5.966, 4.172, 23.231], [7.72, 8.271, 23.661], [5.971, 7.954, 21.84], [4.107, 7.797, 18.112], [7.33, 2.274, 16.381], [9.464, 5.431, 21.656], [2.272, 5.47, 19.528], [8.078, 4.396, 18.893], [9.474, 9.423, 23.232], [9.474, 7.952, 21.848], [5.759, 3.47, 18.916], [6.004, 0.987, 18.192], [7.958, 9.399, 19.436], [0.725, 8.267, 23.669], [4.562, 7.343, 16.029], [2.609, 0.293, 16.139], [4.234, 2.294, 18.284], [7.716, 1.587, 22.131], [5.974, 9.42, 23.232], [7.652, 6.677, 19.955], [4.154, 9.12, 19.778], [5.968, 0.178, 21.649], [7.712, 5.463, 23.609], [7.72, 6.838, 22.136], [4.217, 0.211, 23.605], [2.462, 2.699, 21.852], [9.469, 0.177, 21.645], [2.457, 5.426, 21.653], [0.464, 4.495, 19.148], [0.741, 4.63, 16.136], [4.205, 6.378, 19.91], [0.87, 9.766, 15.731], [0.715, 5.46, 23.614], [2.472, 9.42, 23.237], [1.069, 1.911, 15.702], [9.463, 2.705, 21.843], [5.833, 8.047, 12.967], [0.43, 8.621, 13.995], [1.86, 7.276, 14.944], [6.022, 0.205, 16.014], [9.736, 0.611, 15.891], [5.672, 3.325, 12.594], [8.227, 9.814, 16.703], [5.737, 4.965, 15.352], [0.933, 2.879, 17.807], [3.865, 8.081, 13.996], [6.866, 3.346, 14.444], [4.244, 1.706, 16.38], [9.254, 1.902, 13.987], [9.49, 1.574, 17.968], [0.253, 3.463, 14.29], [1.376, 5.477, 11.58], [1.245, 1.01, 11.591], [2.389, 1.22, 18.032], [8.788, 4.491, 14.609], [9.71, 7.058, 14.994]]}, "run_times": ["melt and quench of 2 cells with the learned potential PET-MAD, 64 runs (164 atoms): 2,868 to 4,470 s each on 4 vCPUs (AMD EPYC, Intel Xeon).", "r²SCAN relaxation in VASP, 128 runs (164 atoms): 917 to 5,126 s each on 16 vCPUs (AMD EPYC, Intel Xeon).", "HSE06 single point in VASP, 4 runs (164 atoms): 1,371 to 2,022 s each on 16 vCPUs (AMD EPYC, Intel Xeon)."]}